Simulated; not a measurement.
{"material": "amorphous Hf₀.₈Zr₀.₂O₂ on GaN", "family": "amorphous insulators on GaN and silicon carbide", "design": {"channel": "GaN", "host": "Hf", "guest": "Zr", "share": 0.2, "nitrogen": 0}, "what": "one periodic stack of amorphous Hf₀.₈Zr₀.₂O₂ and GaN(0001), with two interfaces", "formula": "Ga120Hf28Zr7H18N120O79", "method": "Quenched from the melt with the learned potential PET-MAD, and partly relaxed in r²SCAN with the channel's inner planes held. The barriers use this stack's line-up, HSE06 edges for the channel, and dielectric-dependent PBE0 edges for the vibrating glass. The channel is two mirrored halves, whose backs are capped with hydrogen and face each other across a gap.", "check_against_measurements": {"summary": "Barriers for holes were compared with 18 photoemission values from three groups, mostly of simple oxides on GaN. A change of insulator within one group's values was 0.63 eV off, against 1.03 eV for predicting no change, but among the metal oxides alone it was hardly better than predicting no change. Barriers for electrons failed the same check (1.6 eV off, no better than no change), and oxynitrides, the interface's own dipole and the other properties are unchecked.", "properties": {"barrier for holes": {"bar": "missed, with an error in a change of 0.63 eV, where 0.5 was allowed and predicting no change gives 1.03", "least_change_taken_as_resolved": "0.65 eV"}}, "failed": {"barrier for electrons": "an error in a change of 1.63 eV, against a bar of 0.50 and 1.60 for predicting no change"}}, "caveats": ["The hybrid's gaps of these glasses can miss those of real films by about 2 eV either way. Silica's is 9.9 eV against a measured 8.9 (Afanas'ev and Stesmans, 2000), and MgO's barriers on GaN are 2.3 eV for holes and 0.1 for electrons, against a measured 1.2 and 2.8 (Supardan and colleagues, 2019)."], "caution": "Some of these results are doubtful; see the notes after them.", "against_photoemission": "This very pair wasn't compared. In the check's HfO₂ on GaN, the barrier for holes is 0.31 eV above the median of 2 series of measurements (whose values span 1.3 eV). This design may miss by another amount.", "quench_ps": 14.1, "barriers_ev": {"electrons": 1.88, "holes": 1.031}, "r2scan_gap_at_one_k_point_ev": 2.392, "largest_force_left_ev_angstrom": 0.128, "structure_from_learned_potential": {"lattice_angstrom": [[9.567, 5.524, 0.0], [-9.567, 5.524, 0.0], [0.0, 0.0, 46.621]], "sites_fractional": [["Ga", 0.9974, 0.496, 0.5988], ["Ga", 0.1739, 0.8358, 0.6026], ["Ga", 0.0021, 0.0025, 0.6009], ["Ga", 0.1733, 0.3372, 0.6023], ["Ga", 0.3357, 0.6657, 0.6024], ["Ga", 0.3361, 0.1668, 0.6009], ["Ga", 0.5035, 0.5039, 0.6019], ["Ga", 0.6712, 0.8302, 0.6027], ["Ga", 0.5067, 0.0051, 0.6034], ["Ga", 0.6717, 0.336, 0.6004], ["Ga", 0.8385, 0.665, 0.6005], ["Ga", 0.8335, 0.1651, 0.6023], ["N", 0.1696, 0.6674, 0.5881], ["N", 0.3386, 0.0007, 0.5882], ["N", 0.17, 0.1689, 0.5877], ["N", 0.337, 0.5025, 0.5876], ["N", 0.5039, 0.8347, 0.5904], ["N", 0.502, 0.3355, 0.5888], ["N", 0.671, 0.6671, 0.5874], ["N", 0.8333, 0.9986, 0.588], ["N", 0.6696, 0.1667, 0.5875], ["N", 0.8349, 0.4998, 0.5858], ["N", 0.0068, 0.8364, 0.589], ["N", 0.0025, 0.3291, 0.5884], ["Ga", 0.1676, 0.6674, 0.5462], ["Ga", 0.3341, 0.9998, 0.5463], ["Ga", 0.1671, 0.1672, 0.5461], ["Ga", 0.3338, 0.5003, 0.5461], ["Ga", 0.5008, 0.8339, 0.5472], ["Ga", 0.5003, 0.334, 0.5464], ["Ga", 0.6671, 0.667, 0.5461], ["Ga", 0.8329, 0.9996, 0.5463], ["Ga", 0.6668, 0.1662, 0.5461], ["Ga", 0.8331, 0.4999, 0.545], ["Ga", 0.0014, 0.8338, 0.5465], ["Ga", 0.0003, 0.3318, 0.5462], ["N", 0.0, 0.5, 0.5324], ["N", 0.1667, 0.8333, 0.5324], ["N", 0.0, 0.0, 0.5324], ["N", 0.1667, 0.3333, 0.5324], ["N", 0.3333, 0.6667, 0.5324], ["N", 0.3333, 0.1667, 0.5324], ["N", 0.5, 0.5, 0.5324], ["N", 0.6667, 0.8333, 0.5324], ["N", 0.5, 0.0, 0.5324], ["N", 0.6667, 0.3333, 0.5324], ["N", 0.8333, 0.6667, 0.5324], ["N", 0.8333, 0.1667, 0.5324], ["Ga", 0.0, 0.5, 0.4904], ["Ga", 0.1667, 0.8333, 0.4904], ["Ga", 0.0, 0.0, 0.4904], ["Ga", 0.1667, 0.3333, 0.4904], ["Ga", 0.3333, 0.6667, 0.4904], ["Ga", 0.3333, 0.1667, 0.4904], ["Ga", 0.5, 0.5, 0.4904], ["Ga", 0.6667, 0.8333, 0.4904], ["Ga", 0.5, 0.0, 0.4904], ["Ga", 0.6667, 0.3333, 0.4904], ["Ga", 0.8333, 0.6667, 0.4904], ["Ga", 0.8333, 0.1667, 0.4904], ["N", 0.1667, 0.6667, 0.4767], ["N", 0.3333, 1.0, 0.4767], ["N", 0.1667, 0.1667, 0.4767], ["N", 0.3333, 0.5, 0.4767], ["N", 0.5, 0.8333, 0.4767], ["N", 0.5, 0.3333, 0.4767], ["N", 0.6667, 0.6667, 0.4767], ["N", 0.8333, 1.0, 0.4767], ["N", 0.6667, 0.1667, 0.4767], ["N", 0.8333, 0.5, 0.4767], ["N", 0.0, 0.8333, 0.4767], ["N", 1.0, 0.3333, 0.4767], ["Ga", 0.1667, 0.6667, 0.4347], ["Ga", 0.3333, 1.0, 0.4347], ["Ga", 0.1667, 0.1667, 0.4347], ["Ga", 0.3333, 0.5, 0.4347], ["Ga", 0.5, 0.8333, 0.4347], ["Ga", 0.5, 0.3333, 0.4347], ["Ga", 0.6667, 0.6667, 0.4347], ["Ga", 0.8333, 1.0, 0.4347], ["Ga", 0.6667, 0.1667, 0.4347], ["Ga", 0.8333, 0.5, 0.4347], ["Ga", 0.0, 0.8333, 0.4347], ["Ga", 1.0, 0.3333, 0.4347], ["N", 0.0, 0.5, 0.421], ["N", 0.1667, 0.8333, 0.421], ["N", 0.0, 0.0, 0.421], ["N", 0.1667, 0.3333, 0.421], ["N", 0.3333, 0.6667, 0.421], ["N", 0.3333, 0.1667, 0.421], ["N", 0.5, 0.5, 0.421], ["N", 0.6667, 0.8333, 0.421], ["N", 0.5, 0.0, 0.421], ["N", 0.6667, 0.3333, 0.421], ["N", 0.8333, 0.6667, 0.421], ["N", 0.8333, 0.1667, 0.421], ["Ga", 0.0, 0.5, 0.379], ["Ga", 0.1667, 0.8333, 0.379], ["Ga", 0.0, 0.0, 0.379], ["Ga", 0.1667, 0.3333, 0.379], ["Ga", 0.3333, 0.6667, 0.379], ["Ga", 0.3333, 0.1667, 0.379], ["Ga", 0.5, 0.5, 0.379], ["Ga", 0.6667, 0.8333, 0.379], ["Ga", 0.5, 0.0, 0.379], ["Ga", 0.6667, 0.3333, 0.379], ["Ga", 0.8333, 0.6667, 0.379], ["Ga", 0.8333, 0.1667, 0.379], ["N", 0.1667, 0.6667, 0.3653], ["N", 0.3333, 1.0, 0.3653], ["N", 0.1667, 0.1667, 0.3653], ["N", 0.3333, 0.5, 0.3653], ["N", 0.5, 0.8333, 0.3653], ["N", 0.5, 0.3333, 0.3653], ["N", 0.6667, 0.6667, 0.3653], ["N", 0.8333, 1.0, 0.3653], ["N", 0.6667, 0.1667, 0.3653], ["N", 0.8333, 0.5, 0.3653], ["N", 0.0, 0.8333, 0.3653], ["N", 1.0, 0.3333, 0.3653], ["H", 0.3333, 1.0, 0.3434], ["H", 0.1667, 0.1667, 0.3434], ["H", 0.3333, 0.5, 0.3434], ["H", 0.5, 0.8333, 0.3434], ["H", 0.6667, 0.6667, 0.3434], ["H", 0.6667, 0.1667, 0.3434], ["H", 0.8333, 0.5, 0.3434], ["H", 0.0, 0.8333, 0.3434], ["H", 1.0, 0.3333, 0.3434], ["Ga", 0.0012, 0.5022, 0.0011], ["Ga", 0.1607, 0.8308, 0.9995], ["Ga", 0.9938, 0.9948, 0.9972], ["Ga", 0.165, 0.3343, 0.0001], ["Ga", 0.333, 0.6692, 0.0006], ["Ga", 0.3305, 0.1649, 0.0068], ["Ga", 0.4957, 0.5007, 0.0003], ["Ga", 0.6615, 0.8297, 0.999], ["Ga", 0.4996, 0.0028, 0.0008], ["Ga", 0.6676, 0.3361, 0.0001], ["Ga", 0.8304, 0.6665, 0.0017], ["Ga", 0.8312, 0.1671, 0.9985], ["N", 0.1669, 0.6689, 0.0142], ["N", 0.329, 0.9976, 0.0142], ["N", 0.1614, 0.1635, 0.0126], ["N", 0.3304, 0.5007, 0.0144], ["N", 0.4993, 0.8347, 0.0139], ["N", 0.4982, 0.333, 0.0136], ["N", 0.663, 0.6665, 0.0146], ["N", 0.8296, 0.9994, 0.0121], ["N", 0.6668, 0.1686, 0.0137], ["N", 0.834, 0.5021, 0.0146], ["N", 0.9966, 0.8347, 0.0143], ["N", 0.9971, 0.3309, 0.0139], ["Ga", 0.1668, 0.6669, 0.0558], ["Ga", 0.3326, 0.9978, 0.0564], ["Ga", 0.1637, 0.1658, 0.0559], ["Ga", 0.333, 0.5004, 0.0558], ["Ga", 0.5004, 0.8331, 0.0556], ["Ga", 0.5018, 0.3352, 0.0563], ["Ga", 0.6665, 0.6675, 0.0559], ["Ga", 0.8328, 1.0, 0.0546], ["Ga", 0.6676, 0.1671, 0.0554], ["Ga", 0.834, 0.5006, 0.056], ["Ga", 0.9996, 0.8339, 0.0556], ["Ga", 0.999, 0.3325, 0.0555], ["N", 0.0, 0.5, 0.0694], ["N", 0.1667, 0.8333, 0.0694], ["N", 0.0, 0.0, 0.0694], ["N", 0.1667, 0.3333, 0.0694], ["N", 0.3333, 0.6667, 0.0694], ["N", 0.3333, 0.1667, 0.0694], ["N", 0.5, 0.5, 0.0694], ["N", 0.6667, 0.8333, 0.0694], ["N", 0.5, 0.0, 0.0694], ["N", 0.6667, 0.3333, 0.0694], ["N", 0.8333, 0.6667, 0.0694], ["N", 0.8333, 0.1667, 0.0694], ["Ga", 0.0, 0.5, 0.1114], ["Ga", 0.1667, 0.8333, 0.1114], ["Ga", 0.0, 0.0, 0.1114], ["Ga", 0.1667, 0.3333, 0.1114], ["Ga", 0.3333, 0.6667, 0.1114], ["Ga", 0.3333, 0.1667, 0.1114], ["Ga", 0.5, 0.5, 0.1114], ["Ga", 0.6667, 0.8333, 0.1114], ["Ga", 0.5, 0.0, 0.1114], ["Ga", 0.6667, 0.3333, 0.1114], ["Ga", 0.8333, 0.6667, 0.1114], ["Ga", 0.8333, 0.1667, 0.1114], ["N", 0.1667, 0.6667, 0.1251], ["N", 0.3333, 1.0, 0.1251], ["N", 0.1667, 0.1667, 0.1251], ["N", 0.3333, 0.5, 0.1251], ["N", 0.5, 0.8333, 0.1251], ["N", 0.5, 0.3333, 0.1251], ["N", 0.6667, 0.6667, 0.1251], ["N", 0.8333, 1.0, 0.1251], ["N", 0.6667, 0.1667, 0.1251], ["N", 0.8333, 0.5, 0.1251], ["N", 0.0, 0.8333, 0.1251], ["N", 1.0, 0.3333, 0.1251], ["Ga", 0.1667, 0.6667, 0.1671], ["Ga", 0.3333, 1.0, 0.1671], ["Ga", 0.1667, 0.1667, 0.1671], ["Ga", 0.3333, 0.5, 0.1671], ["Ga", 0.5, 0.8333, 0.1671], ["Ga", 0.5, 0.3333, 0.1671], ["Ga", 0.6667, 0.6667, 0.1671], ["Ga", 0.8333, 1.0, 0.1671], ["Ga", 0.6667, 0.1667, 0.1671], ["Ga", 0.8333, 0.5, 0.1671], ["Ga", 0.0, 0.8333, 0.1671], ["Ga", 1.0, 0.3333, 0.1671], ["N", 0.0, 0.5, 0.1809], ["N", 0.1667, 0.8333, 0.1809], ["N", 0.0, 0.0, 0.1809], ["N", 0.1667, 0.3333, 0.1809], ["N", 0.3333, 0.6667, 0.1809], ["N", 0.3333, 0.1667, 0.1809], ["N", 0.5, 0.5, 0.1809], ["N", 0.6667, 0.8333, 0.1809], ["N", 0.5, 0.0, 0.1809], ["N", 0.6667, 0.3333, 0.1809], ["N", 0.8333, 0.6667, 0.1809], ["N", 0.8333, 0.1667, 0.1809], ["Ga", 0.0, 0.5, 0.2228], ["Ga", 0.1667, 0.8333, 0.2228], ["Ga", 0.0, 0.0, 0.2228], ["Ga", 0.1667, 0.3333, 0.2228], ["Ga", 0.3333, 0.6667, 0.2228], ["Ga", 0.3333, 0.1667, 0.2228], ["Ga", 0.5, 0.5, 0.2228], ["Ga", 0.6667, 0.8333, 0.2228], ["Ga", 0.5, 0.0, 0.2228], ["Ga", 0.6667, 0.3333, 0.2228], ["Ga", 0.8333, 0.6667, 0.2228], ["Ga", 0.8333, 0.1667, 0.2228], ["N", 0.1667, 0.6667, 0.2366], ["N", 0.3333, 1.0, 0.2366], ["N", 0.1667, 0.1667, 0.2366], ["N", 0.3333, 0.5, 0.2366], ["N", 0.5, 0.8333, 0.2366], ["N", 0.5, 0.3333, 0.2366], ["N", 0.6667, 0.6667, 0.2366], ["N", 0.8333, 1.0, 0.2366], ["N", 0.6667, 0.1667, 0.2366], ["N", 0.8333, 0.5, 0.2366], ["N", 0.0, 0.8333, 0.2366], ["N", 1.0, 0.3333, 0.2366], ["H", 0.3333, 1.0, 0.2584], ["H", 0.1667, 0.1667, 0.2584], ["H", 0.3333, 0.5, 0.2584], ["H", 0.5, 0.8333, 0.2584], ["H", 0.6667, 0.6667, 0.2584], ["H", 0.6667, 0.1667, 0.2584], ["H", 0.8333, 0.5, 0.2584], ["H", 0.0, 0.8333, 0.2584], ["H", 1.0, 0.3333, 0.2584], ["O", 0.0251, 0.403, 0.9124], ["Zr", 0.0779, 0.0639, 0.8755], ["Hf", 0.541, 0.8822, 0.7223], ["O", 0.909, 0.6227, 0.9124], ["Hf", 0.5009, 0.3687, 0.7098], ["O", 0.6826, 0.8353, 0.7439], ["O", 0.1807, 0.3495, 0.9613], ["O", 0.6822, 0.0045, 0.6923], ["O", 0.3611, 0.3243, 0.7947], ["O", 0.119, 0.9409, 0.9023], ["O", 0.6713, 0.597, 0.7989], ["O", 0.1752, 0.3276, 0.7428], ["O", 0.7604, 0.1467, 0.8515], ["O", 0.9455, 0.1203, 0.898], ["O", 0.0001, 0.0344, 0.64], ["O", 0.0395, 0.016, 0.7403], ["Zr", 0.1967, 0.4983, 0.9381], ["O", 0.0015, 0.6845, 0.8084], ["Hf", 0.8192, 0.998, 0.9307], ["O", 0.3195, 0.8343, 0.9091], ["Zr", 0.6902, 0.2126, 0.6674], ["O", 0.9925, 0.4924, 0.6378], ["O", 0.4475, 0.51, 0.8468], ["Hf", 0.8413, 0.35, 0.94], ["Hf", 0.0316, 0.3168, 0.7114], ["O", 0.5124, 0.0333, 0.6433], ["O", 0.334, 0.6792, 0.9604], ["Hf", 0.3548, 0.997, 0.7492], ["Hf", 0.9201, 0.2933, 0.8785], ["O", 0.8331, 0.1736, 0.9573], ["O", 0.372, 0.9159, 0.7036], ["Hf", 0.5234, 0.4377, 0.8188], ["O", 0.8673, 0.6824, 0.7362], ["O", 0.8211, 0.6706, 0.854], ["Zr", 0.8612, 0.498, 0.7191], ["O", 0.3161, 0.3298, 0.69], ["Hf", 0.7237, 0.2089, 0.7724], ["O", 0.3112, 0.1395, 0.6405], ["Hf", 0.6578, 0.6464, 0.9381], ["O", 0.8055, 0.1386, 0.6421], ["Hf", 0.7063, 0.6673, 0.7591], ["O", 0.2613, 0.2337, 0.8791], ["O", 0.1282, 0.824, 0.9616], ["O", 0.697, 0.3545, 0.9618], ["Hf", 0.2226, 0.689, 0.7248], ["O", 0.9693, 0.9764, 0.9578], ["Hf", 0.0776, 0.3777, 0.7749], ["O", 0.5699, 0.0605, 0.7465], ["Hf", 0.4111, 0.4312, 0.8849], ["O", 0.5119, 0.1968, 0.6872], ["O", 0.2064, 0.8304, 0.6429], ["Hf", 0.0248, 0.8658, 0.7142], ["O", 0.9285, 0.9932, 0.8416], ["O", 0.3713, 0.8075, 0.7531], ["O", 0.8938, 0.2047, 0.7455], ["O", 0.1128, 0.927, 0.8482], ["Hf", 0.2342, 0.1884, 0.7666], ["O", 0.757, 0.0477, 0.7908], ["O", 0.4861, 0.003, 0.9623], ["O", 0.8168, 0.674, 0.9621], ["Zr", 0.8694, 0.006, 0.7613], ["Hf", 0.2448, 0.881, 0.8749], ["O", 0.9099, 0.4562, 0.8565], ["Hf", 0.4664, 0.8629, 0.936], ["O", 0.6446, 0.8181, 0.9582], ["O", 0.7565, 0.3163, 0.899], ["O", 0.3955, 0.6972, 0.7043], ["O", 0.1632, 0.8352, 0.7378], ["Hf", 0.1357, 0.6314, 0.6593], ["O", 0.6421, 0.964, 0.9139], ["Zr", 0.7054, 0.6509, 0.6659], ["O", 0.1652, 0.497, 0.6886], ["Hf", 0.8262, 0.9929, 0.6665], ["O", 0.0618, 0.4999, 0.7411], ["O", 0.0465, 0.1735, 0.7889], ["O", 0.0544, 0.6681, 0.6964], ["O", 0.3436, 0.5296, 0.9082], ["O", 0.8512, 0.8352, 0.6888], ["Hf", 0.3531, 0.0123, 0.6682], ["O", 0.9053, 0.3232, 0.7987], ["O", 0.0142, 0.4919, 0.9618], ["O", 0.5343, 0.5667, 0.6939], ["Hf", 0.0645, 0.5708, 0.8273], ["O", 0.5625, 0.486, 0.745], ["Hf", 0.9906, 0.812, 0.9344], ["O", 0.698, 0.8226, 0.6427], ["O", 0.0441, 0.295, 0.8479], ["O", 0.8666, 0.854, 0.786], ["O", 0.3151, 0.643, 0.6426], ["O", 0.5131, 0.5374, 0.641], ["Zr", 0.5984, 0.1826, 0.8462], ["O", 0.5062, 0.5142, 0.9619], ["O", 0.1731, 0.0047, 0.687], ["O", 0.1813, 0.5328, 0.8001], ["Hf", 0.1731, 0.1709, 0.6636], ["O", 0.7091, 0.4799, 0.6929], ["O", 0.1913, 0.7083, 0.8543], ["Hf", 0.9351, 0.8066, 0.8247], ["O", 0.596, 0.3652, 0.8521], ["O", 0.8643, 0.3352, 0.6958], ["Hf", 0.9028, 0.1404, 0.8229], ["O", 0.6916, 0.3318, 0.6388], ["O", 0.8147, 0.8234, 0.9156], ["Hf", 0.7842, 0.5176, 0.8807], ["O", 0.5969, 0.1993, 0.8046], ["O", 0.8359, 0.6486, 0.6392], ["O", 0.6074, 0.5126, 0.9027], ["O", 0.212, 0.3471, 0.6416], ["O", 0.2609, 0.034, 0.7806], ["O", 0.7547, 0.3764, 0.7505], ["Hf", 0.3615, 0.5229, 0.6712], ["O", 0.3725, 0.1906, 0.7362], ["O", 0.0039, 0.154, 0.6885], ["O", 0.4221, 0.0331, 0.8595]]}, "structure_after_r2scan": {"lattice_angstrom": [[9.567, 5.524, 0.0], [-9.567, 5.524, 0.0], [0.0, 0.0, 46.621]], "sites_fractional": [["Ga", 0.9961, 0.4957, 0.5989], ["Ga", 0.1724, 0.8351, 0.6027], ["Ga", 0.0001, 0.0021, 0.6011], ["Ga", 0.1717, 0.3365, 0.6023], ["Ga", 0.3338, 0.6649, 0.6024], ["Ga", 0.3341, 0.1662, 0.6011], ["Ga", 0.502, 0.5035, 0.6019], ["Ga", 0.6692, 0.8296, 0.6028], ["Ga", 0.5047, 0.0047, 0.6036], ["Ga", 0.6703, 0.3355, 0.6005], ["Ga", 0.8367, 0.6646, 0.6007], ["Ga", 0.8316, 0.1643, 0.6024], ["N", 0.1682, 0.667, 0.5881], ["N", 0.3371, 0.0004, 0.5883], ["N", 0.1684, 0.1683, 0.5878], ["N", 0.3355, 0.502, 0.5876], ["N", 0.5021, 0.8343, 0.5904], ["N", 0.5005, 0.3348, 0.5888], ["N", 0.6697, 0.6669, 0.5875], ["N", 0.8315, 0.9981, 0.588], ["N", 0.6681, 0.1664, 0.5876], ["N", 0.8337, 0.4996, 0.5859], ["N", 0.0055, 0.8362, 0.5891], ["N", 0.0009, 0.3287, 0.5885], ["Ga", 0.1675, 0.6674, 0.5462], ["Ga", 0.3341, 0.9999, 0.5465], ["Ga", 0.1669, 0.1672, 0.5462], ["Ga", 0.3336, 0.5003, 0.5462], ["Ga", 0.5005, 0.8338, 0.5472], ["Ga", 0.5, 0.3339, 0.5465], ["Ga", 0.6669, 0.6669, 0.5461], ["Ga", 0.8326, 0.9997, 0.5464], ["Ga", 0.6667, 0.1662, 0.5462], ["Ga", 0.833, 0.5, 0.5451], ["Ga", 0.0012, 0.8339, 0.5466], ["Ga", 0.0001, 0.3317, 0.5463], ["N", 0.0, 0.5, 0.5324], ["N", 0.1667, 0.8333, 0.5324], ["N", 0.0, 0.0, 0.5324], ["N", 0.1667, 0.3333, 0.5324], ["N", 0.3333, 0.6667, 0.5324], ["N", 0.3333, 0.1667, 0.5324], ["N", 0.5, 0.5, 0.5324], ["N", 0.6667, 0.8333, 0.5324], ["N", 0.5, 0.0, 0.5324], ["N", 0.6667, 0.3333, 0.5324], ["N", 0.8333, 0.6667, 0.5324], ["N", 0.8333, 0.1667, 0.5324], ["Ga", 0.0, 0.5, 0.4904], ["Ga", 0.1667, 0.8333, 0.4904], ["Ga", 0.0, 0.0, 0.4904], ["Ga", 0.1667, 0.3333, 0.4904], ["Ga", 0.3333, 0.6667, 0.4904], ["Ga", 0.3333, 0.1667, 0.4904], ["Ga", 0.5, 0.5, 0.4904], ["Ga", 0.6667, 0.8333, 0.4904], ["Ga", 0.5, 0.0, 0.4904], ["Ga", 0.6667, 0.3333, 0.4904], ["Ga", 0.8333, 0.6667, 0.4904], ["Ga", 0.8333, 0.1667, 0.4904], ["N", 0.1667, 0.6667, 0.4767], ["N", 0.3333, 1.0, 0.4767], ["N", 0.1667, 0.1667, 0.4767], ["N", 0.3333, 0.5, 0.4767], ["N", 0.5, 0.8333, 0.4767], ["N", 0.5, 0.3333, 0.4767], ["N", 0.6667, 0.6667, 0.4767], ["N", 0.8333, 1.0, 0.4767], ["N", 0.6667, 0.1667, 0.4767], ["N", 0.8333, 0.5, 0.4767], ["N", 0.0, 0.8333, 0.4767], ["N", 1.0, 0.3333, 0.4767], ["Ga", 0.1667, 0.6667, 0.4347], ["Ga", 0.3333, 1.0, 0.4347], ["Ga", 0.1667, 0.1667, 0.4347], ["Ga", 0.3333, 0.5, 0.4347], ["Ga", 0.5, 0.8333, 0.4347], ["Ga", 0.5, 0.3333, 0.4347], ["Ga", 0.6667, 0.6667, 0.4347], ["Ga", 0.8333, 1.0, 0.4347], ["Ga", 0.6667, 0.1667, 0.4347], ["Ga", 0.8333, 0.5, 0.4347], ["Ga", 0.0, 0.8333, 0.4347], ["Ga", 1.0, 0.3333, 0.4347], ["N", 0.0, 0.5, 0.421], ["N", 0.1667, 0.8333, 0.421], ["N", 0.0, 0.0, 0.421], ["N", 0.1667, 0.3333, 0.421], ["N", 0.3333, 0.6667, 0.421], ["N", 0.3333, 0.1667, 0.421], ["N", 0.5, 0.5, 0.421], ["N", 0.6667, 0.8333, 0.421], ["N", 0.5, 0.0, 0.421], ["N", 0.6667, 0.3333, 0.421], ["N", 0.8333, 0.6667, 0.421], ["N", 0.8333, 0.1667, 0.421], ["Ga", 0.0, 0.5, 0.379], ["Ga", 0.1667, 0.8333, 0.379], ["Ga", 0.0, 0.0, 0.379], ["Ga", 0.1667, 0.3333, 0.379], ["Ga", 0.3333, 0.6667, 0.379], ["Ga", 0.3333, 0.1667, 0.379], ["Ga", 0.5, 0.5, 0.379], ["Ga", 0.6667, 0.8333, 0.379], ["Ga", 0.5, 0.0, 0.379], ["Ga", 0.6667, 0.3333, 0.379], ["Ga", 0.8333, 0.6667, 0.379], ["Ga", 0.8333, 0.1667, 0.379], ["N", 0.1667, 0.6667, 0.3653], ["N", 0.3333, 1.0, 0.3653], ["N", 0.1667, 0.1667, 0.3653], ["N", 0.3333, 0.5, 0.3653], ["N", 0.5, 0.8333, 0.3653], ["N", 0.5, 0.3333, 0.3653], ["N", 0.6667, 0.6667, 0.3653], ["N", 0.8333, 1.0, 0.3653], ["N", 0.6667, 0.1667, 0.3653], ["N", 0.8333, 0.5, 0.3653], ["N", 0.0, 0.8333, 0.3653], ["N", 1.0, 0.3333, 0.3653], ["H", 0.3333, 1.0, 0.3434], ["H", 0.1667, 0.1667, 0.3434], ["H", 0.3333, 0.5, 0.3434], ["H", 0.5, 0.8333, 0.3434], ["H", 0.6667, 0.6667, 0.3434], ["H", 0.6667, 0.1667, 0.3434], ["H", 0.8333, 0.5, 0.3434], ["H", 0.0, 0.8333, 0.3434], ["H", 1.0, 0.3333, 0.3434], ["Ga", 0.0029, 0.5018, 0.0006], ["Ga", 0.1612, 0.8318, 0.999], ["Ga", 0.9939, 0.9941, 0.9972], ["Ga", 0.1656, 0.3333, 0.9999], ["Ga", 0.3334, 0.6687, 0.9996], ["Ga", 0.3317, 0.1654, 0.0063], ["Ga", 0.4963, 0.5005, 0.0003], ["Ga", 0.6621, 0.8296, 0.999], ["Ga", 0.4997, 0.0024, 0.0005], ["Ga", 0.6696, 0.336, 0.9996], ["Ga", 0.8312, 0.6662, 0.0014], ["Ga", 0.832, 0.1665, 0.9986], ["N", 0.1682, 0.6694, 0.0136], ["N", 0.3298, 0.9979, 0.0141], ["N", 0.1621, 0.1629, 0.0127], ["N", 0.3306, 0.5009, 0.0141], ["N", 0.499, 0.834, 0.0136], ["N", 0.5, 0.3333, 0.0134], ["N", 0.664, 0.6663, 0.0145], ["N", 0.8301, 0.9991, 0.0123], ["N", 0.6673, 0.1681, 0.0136], ["N", 0.8357, 0.502, 0.0142], ["N", 0.997, 0.8342, 0.0142], ["N", 0.998, 0.3305, 0.0138], ["Ga", 0.1671, 0.6671, 0.0554], ["Ga", 0.3326, 0.9978, 0.0562], ["Ga", 0.1638, 0.1657, 0.0557], ["Ga", 0.333, 0.5007, 0.0556], ["Ga", 0.5001, 0.8329, 0.0554], ["Ga", 0.5019, 0.335, 0.0561], ["Ga", 0.6668, 0.6674, 0.0557], ["Ga", 0.8327, 0.9999, 0.0546], ["Ga", 0.6676, 0.167, 0.0553], ["Ga", 0.8343, 0.5008, 0.0557], ["Ga", 0.9996, 0.8338, 0.0554], ["Ga", 0.9991, 0.3326, 0.0554], ["N", 0.0, 0.5, 0.0694], ["N", 0.1667, 0.8333, 0.0694], ["N", 0.0, 0.0, 0.0694], ["N", 0.1667, 0.3333, 0.0694], ["N", 0.3333, 0.6667, 0.0694], ["N", 0.3333, 0.1667, 0.0694], ["N", 0.5, 0.5, 0.0694], ["N", 0.6667, 0.8333, 0.0694], ["N", 0.5, 0.0, 0.0694], ["N", 0.6667, 0.3333, 0.0694], ["N", 0.8333, 0.6667, 0.0694], ["N", 0.8333, 0.1667, 0.0694], ["Ga", 0.0, 0.5, 0.1114], ["Ga", 0.1667, 0.8333, 0.1114], ["Ga", 0.0, 0.0, 0.1114], ["Ga", 0.1667, 0.3333, 0.1114], ["Ga", 0.3333, 0.6667, 0.1114], ["Ga", 0.3333, 0.1667, 0.1114], ["Ga", 0.5, 0.5, 0.1114], ["Ga", 0.6667, 0.8333, 0.1114], ["Ga", 0.5, 0.0, 0.1114], ["Ga", 0.6667, 0.3333, 0.1114], ["Ga", 0.8333, 0.6667, 0.1114], ["Ga", 0.8333, 0.1667, 0.1114], ["N", 0.1667, 0.6667, 0.1251], ["N", 0.3333, 1.0, 0.1251], ["N", 0.1667, 0.1667, 0.1251], ["N", 0.3333, 0.5, 0.1251], ["N", 0.5, 0.8333, 0.1251], ["N", 0.5, 0.3333, 0.1251], ["N", 0.6667, 0.6667, 0.1251], ["N", 0.8333, 1.0, 0.1251], ["N", 0.6667, 0.1667, 0.1251], ["N", 0.8333, 0.5, 0.1251], ["N", 0.0, 0.8333, 0.1251], ["N", 1.0, 0.3333, 0.1251], ["Ga", 0.1667, 0.6667, 0.1671], ["Ga", 0.3333, 1.0, 0.1671], ["Ga", 0.1667, 0.1667, 0.1671], ["Ga", 0.3333, 0.5, 0.1671], ["Ga", 0.5, 0.8333, 0.1671], ["Ga", 0.5, 0.3333, 0.1671], ["Ga", 0.6667, 0.6667, 0.1671], ["Ga", 0.8333, 1.0, 0.1671], ["Ga", 0.6667, 0.1667, 0.1671], ["Ga", 0.8333, 0.5, 0.1671], ["Ga", 0.0, 0.8333, 0.1671], ["Ga", 1.0, 0.3333, 0.1671], ["N", 0.0, 0.5, 0.1809], ["N", 0.1667, 0.8333, 0.1809], ["N", 0.0, 0.0, 0.1809], ["N", 0.1667, 0.3333, 0.1809], ["N", 0.3333, 0.6667, 0.1809], ["N", 0.3333, 0.1667, 0.1809], ["N", 0.5, 0.5, 0.1809], ["N", 0.6667, 0.8333, 0.1809], ["N", 0.5, 0.0, 0.1809], ["N", 0.6667, 0.3333, 0.1809], ["N", 0.8333, 0.6667, 0.1809], ["N", 0.8333, 0.1667, 0.1809], ["Ga", 0.0, 0.5, 0.2228], ["Ga", 0.1667, 0.8333, 0.2228], ["Ga", 0.0, 0.0, 0.2228], ["Ga", 0.1667, 0.3333, 0.2228], ["Ga", 0.3333, 0.6667, 0.2228], ["Ga", 0.3333, 0.1667, 0.2228], ["Ga", 0.5, 0.5, 0.2228], ["Ga", 0.6667, 0.8333, 0.2228], ["Ga", 0.5, 0.0, 0.2228], ["Ga", 0.6667, 0.3333, 0.2228], ["Ga", 0.8333, 0.6667, 0.2228], ["Ga", 0.8333, 0.1667, 0.2228], ["N", 0.1667, 0.6667, 0.2366], ["N", 0.3333, 1.0, 0.2366], ["N", 0.1667, 0.1667, 0.2366], ["N", 0.3333, 0.5, 0.2366], ["N", 0.5, 0.8333, 0.2366], ["N", 0.5, 0.3333, 0.2366], ["N", 0.6667, 0.6667, 0.2366], ["N", 0.8333, 1.0, 0.2366], ["N", 0.6667, 0.1667, 0.2366], ["N", 0.8333, 0.5, 0.2366], ["N", 0.0, 0.8333, 0.2366], ["N", 1.0, 0.3333, 0.2366], ["H", 0.3333, 1.0, 0.2584], ["H", 0.1667, 0.1667, 0.2584], ["H", 0.3333, 0.5, 0.2584], ["H", 0.5, 0.8333, 0.2584], ["H", 0.6667, 0.6667, 0.2584], ["H", 0.6667, 0.1667, 0.2584], ["H", 0.8333, 0.5, 0.2584], ["H", 0.0, 0.8333, 0.2584], ["H", 1.0, 0.3333, 0.2584], ["O", 0.0323, 0.4012, 0.9119], ["Zr", 0.0745, 0.0732, 0.8728], ["Hf", 0.5344, 0.8824, 0.7227], ["O", 0.9159, 0.622, 0.913], ["Hf", 0.4954, 0.3682, 0.7098], ["O", 0.6742, 0.8326, 0.7436], ["O", 0.1823, 0.3423, 0.9611], ["O", 0.6786, 0.0061, 0.693], ["O", 0.3609, 0.32, 0.7932], ["O", 0.1101, 0.9425, 0.9008], ["O", 0.677, 0.5834, 0.7986], ["O", 0.1677, 0.3263, 0.743], ["O", 0.7612, 0.1479, 0.8512], ["O", 0.9404, 0.1154, 0.8989], ["O", 0.9949, 0.0341, 0.6401], ["O", 0.0279, 0.012, 0.7398], ["Zr", 0.2073, 0.4903, 0.9367], ["O", 0.0003, 0.6903, 0.8056], ["Hf", 0.8131, 0.9914, 0.9311], ["O", 0.3158, 0.8411, 0.9082], ["Zr", 0.6865, 0.2124, 0.6675], ["O", 0.9902, 0.4932, 0.6378], ["O", 0.4553, 0.4929, 0.8436], ["Hf", 0.8477, 0.3492, 0.9399], ["Hf", 0.0247, 0.3159, 0.7117], ["O", 0.5074, 0.0328, 0.6433], ["O", 0.3355, 0.6755, 0.959], ["Hf", 0.3477, 0.9961, 0.7489], ["Hf", 0.9266, 0.2895, 0.8784], ["O", 0.8331, 0.1706, 0.9575], ["O", 0.3707, 0.9217, 0.7042], ["Hf", 0.5312, 0.4136, 0.8162], ["O", 0.8605, 0.6814, 0.7362], ["O", 0.8332, 0.6663, 0.854], ["Zr", 0.8562, 0.4982, 0.719], ["O", 0.3112, 0.3289, 0.6899], ["Hf", 0.7155, 0.2124, 0.7742], ["O", 0.3062, 0.1392, 0.6405], ["Hf", 0.6574, 0.6432, 0.9383], ["O", 0.8006, 0.1375, 0.6421], ["Hf", 0.7016, 0.665, 0.7597], ["O", 0.269, 0.2274, 0.8783], ["O", 0.1318, 0.8306, 0.9611], ["O", 0.7024, 0.3529, 0.9615], ["Hf", 0.216, 0.687, 0.7251], ["O", 0.966, 0.9737, 0.9581], ["Hf", 0.0689, 0.3748, 0.7753], ["O", 0.5623, 0.0606, 0.7488], ["Hf", 0.4257, 0.4221, 0.8821], ["O", 0.5084, 0.1986, 0.687], ["O", 0.2034, 0.8289, 0.643], ["Hf", 0.0178, 0.8641, 0.7142], ["O", 0.9062, 0.9756, 0.8413], ["O", 0.3646, 0.8061, 0.7529], ["O", 0.8862, 0.2058, 0.7461], ["O", 0.11, 0.9359, 0.8462], ["Hf", 0.2261, 0.186, 0.7663], ["O", 0.7449, 0.0451, 0.7906], ["O", 0.484, 0.0014, 0.9621], ["O", 0.8176, 0.6721, 0.9619], ["Zr", 0.8586, 0.0045, 0.7605], ["Hf", 0.2399, 0.8904, 0.8743], ["O", 0.9205, 0.4541, 0.8565], ["Hf", 0.4591, 0.8621, 0.9351], ["O", 0.6453, 0.8173, 0.9587], ["O", 0.7619, 0.3108, 0.8987], ["O", 0.3894, 0.7003, 0.7039], ["O", 0.1569, 0.8339, 0.7373], ["Hf", 0.1322, 0.6306, 0.6595], ["O", 0.6361, 0.9571, 0.9136], ["Zr", 0.7004, 0.6496, 0.6661], ["O", 0.16, 0.4954, 0.6889], ["Hf", 0.8202, 0.9919, 0.6667], ["O", 0.0546, 0.4982, 0.7414], ["O", 0.0375, 0.1688, 0.7888], ["O", 0.0471, 0.6653, 0.6964], ["O", 0.3497, 0.5143, 0.9064], ["O", 0.8459, 0.8348, 0.6885], ["Hf", 0.349, 0.0131, 0.6684], ["O", 0.8982, 0.3183, 0.7997], ["O", 0.0193, 0.4877, 0.9617], ["O", 0.5286, 0.5672, 0.6939], ["Hf", 0.0623, 0.5811, 0.8264], ["O", 0.5571, 0.4856, 0.7449], ["Hf", 0.9923, 0.8148, 0.9339], ["O", 0.6931, 0.8226, 0.6427], ["O", 0.044, 0.2579, 0.8501], ["O", 0.8537, 0.8522, 0.7858], ["O", 0.3103, 0.6407, 0.6424], ["O", 0.5093, 0.536, 0.641], ["Zr", 0.6016, 0.1876, 0.8495], ["O", 0.5041, 0.5114, 0.9619], ["O", 0.1674, 0.0032, 0.687], ["O", 0.1733, 0.5299, 0.8008], ["Hf", 0.1671, 0.1695, 0.664], ["O", 0.7042, 0.4807, 0.693], ["O", 0.1873, 0.72, 0.8531], ["Hf", 0.9302, 0.806, 0.8239], ["O", 0.5929, 0.3625, 0.8568], ["O", 0.8588, 0.3354, 0.6957], ["Hf", 0.891, 0.1262, 0.8226], ["O", 0.6885, 0.3322, 0.6389], ["O", 0.8109, 0.8187, 0.9159], ["Hf", 0.7915, 0.5175, 0.8816], ["O", 0.6002, 0.2363, 0.8072], ["O", 0.8319, 0.6494, 0.6393], ["O", 0.6184, 0.5144, 0.9032], ["O", 0.2071, 0.3452, 0.6415], ["O", 0.2505, 0.0306, 0.78], ["O", 0.7493, 0.3743, 0.7505], ["Hf", 0.3564, 0.5213, 0.6711], ["O", 0.3637, 0.1889, 0.7357], ["O", 0.9983, 0.1543, 0.6885], ["O", 0.4217, 0.0376, 0.8593]]}, "definitions": "The barrier for holes is the channel's valence edge less the insulator's, and that for electrons is the insulator's conduction edge less the channel's. By our own rule, the glass's valence edge passes over one filled level for every 20 anions, which in oxides usually puts it 0.2 to 0.7 eV under the highest, and with nitrogen can put it further. Its conduction edge passes over up to as many empty levels that are spread over fewer than ten atoms.", "notes_on_the_results": {"known_limit": "Against 12 measured cases on GaN and SiC, ten of this method's conduction edges were within about 0.8 eV, as often high as low. MgO's was about 3 eV too low, and that of an oxide of Al and Ti 1.5 eV too high. So a change in the barrier for electrons between insulators was no better than predicting none. "}, "run_times": ["r²SCAN and HSE06 on the channel's crystal (4 atoms): 11 s on 16 vCPUs (Intel Xeon).", "melt, quench and vibrations of the glass with PET-MAD, 6 runs (105 atoms): 1,433 to 2,146 s each on 4 vCPUs (AMD EPYC).", "r²SCAN relaxation of the glass in the DFT code, 6 runs (105 atoms): 159 to 619 s each on 16 vCPUs (AMD EPYC, Intel Xeon).", "levels of the glass in the DFT code, once with HSE06 and twice with dielectric-dependent PBE0, 6 runs (105 atoms): 418 to 557 s each on 16 vCPUs (AMD EPYC).", "melt and quench of the insulator on the channel with PET-MAD, 10 runs (282 atoms): 700 to 2,130 s each on 16 vCPUs (AMD EPYC, Intel Xeon).", "r²SCAN relaxation of the stack in the DFT code, 10 runs (372 atoms): 416 to 819 s each on 16 vCPUs (AMD EPYC, Intel Xeon)."]}